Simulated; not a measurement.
{"formula": "CuGa5O8", "space_group": "F-43m", "property": "orbital make-up of the electronic states", "method": {"name": "r²SCAN, with Löwdin's projections of the states", "program": "our DFT code", "known_error": "In our tests on 61 crystals, our DFT code and VASP agreed within 0.05 eV on a centre and 1 point on a share nine times in ten, but another choice of orbitals often changes a share by 10 to 60% of itself, and typically moves a centre by 0.1 eV, or by 0.3 for an early metal's d and 0.7 for a metal's p."}, "notes": ["Our DFT code projects the states on free atoms' orbitals, made orthogonal by Löwdin's method, and our own script averages over energy, so counts and shares are approximate.", "A shell's centre is the mean energy of the middle 80% of its filled states, over all its element's atoms, and its marks are the means around their 10% and 90% points. Its count includes its share of the bonds, so a formally empty shell has one too.", "What a shell has below the lowest energy that is counted, as in the 2s bands of N, O and F, is left out, so its count can be short.", "Energies are from the Fermi level, and states are counted down to −12 eV, or −17 for Ga 4s. A shell may have gaps between its marks, so its centre is a mean and needn't be a level. Weight in a distant band can pull a mark far out, and the centre too.", "Densities of states are of both spins, and are converged to about 5%, except beside narrow peaks and in dips. Those at the Fermi level are averaged over about 0.1 eV, so beside a steep edge they take in its tail.", "The rest of the states lies in shells that aren't named, such as most elements' outer s, or in no orbital, as between the atoms. Most metals' empty p shells aren't projected on, so their neighbours' counts and shares take in part of that weight.", "The remaining notes are on the crystal's structure and ground state.", "r²SCAN binds monovalent Cu in oxides too weakly against divalent Cu and the metal, by about 0.1 eV for each Cu atom in our test against measurement. So it makes Cu₂O unstable against CuO and Cu, though the real one is stable.", "r²SCAN puts Cu's and Ag's filled d levels too high, so such a compound's gap is typically 0.8 to 1.5 eV too narrow, and can close."], "structure": {"cell": {"a": 8.326}, "sites": [["Cu", "4a", 0, 0, 0], ["Ga", "4c", 0.25, 0.25, 0.25], ["Ga", "16e", 0.6284, 0.6284, 0.6284], ["O", "16e", 0.3833, 0.3833, 0.3833], ["O", "16e", 0.862, 0.862, 0.862]], "relaxed_in": "r²SCAN", "starting_structure": "a calculated one from the Alexandria database"}, "values": {"filled_shells": {"Cu 3d": {"electrons_per_atom": 9.7, "centre_eV": -0.38, "lower_mark_eV": -2.6, "upper_mark_eV": 0.0}, "Ga 4s": {"electrons_per_atom": 0.5, "centre_eV": -8.77, "lower_mark_eV": -10.0, "upper_mark_eV": -5.8}, "Ga 4p": {"electrons_per_atom": 0.7, "centre_eV": -6.77, "lower_mark_eV": -8.6, "upper_mark_eV": -4.8}, "O 2p": {"electrons_per_atom": 4.9, "centre_eV": -5.88, "lower_mark_eV": -8.8, "upper_mark_eV": -4.0}}, "states_at_the_fermi_level_per_eV_per_atom": null, "mean_states_per_eV_per_atom_in_ranges_from_the_fermi_level": {"−1.5 to 0 eV": 0.48, "−0.3 to 0 eV": 1.25, "0 to 0.3 eV": 0.034, "0 to 1.5 eV": 0.035}, "shares_at_the_fermi_level_percent": {"Cu 3d": 81, "O 2p": 14, "Ga 4p": 1, "Ga 4s": 1, "the rest": 3}, "states_at_the_fermi_level_per_eV_per_atom_of_its_element": null}, "ground_state": {"method": "r²SCAN", "program": "our DFT code", "energy_above_hull_meV_per_atom": 82, "magnetic_order": "none"}, "notes_on_the_results": {"notes": ["No value is given for the states at the Fermi level, since the states vary too steeply with energy there for an average to describe them.", "Within 1.5 eV of the Fermi level the density of states, per eV and atom and averaged over about 0.1 eV, is highest (1.42) at −0.05 eV. It stays above half of that from −0.18 to +0.03 eV. Unaveraged, it is under 0.002, as in a gap or a very light band, from about −3.73 to −0.73 eV."]}, "run_times": {"this_property": ["Our DFT code, r²SCAN single point with density of states (14 atoms, 8×8×8 k-mesh, 14×14×14 k-mesh for the density of states): 14 s on 16 vCPUs (AMD EPYC)."]}}